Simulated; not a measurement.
{"formula": "FeCoNi6", "space_group": "P4/mmm", "property": "electric field gradients and quadrupole couplings", "method": {"name": "r²SCAN", "program": "dft", "known_error": "In our tests on 74 crystals, none a known magnet or with a U, 83 quadrupole couplings lay typically 10% from the measured ones, but small ones can be far off, and in four salts with nearly degenerate d orbitals Fe's Mössbauer splittings were mostly 1.6 to 3 times too large."}, "notes": ["The gradients are those of the magnetic state, whose order, uneven filling of the orbitals or slight distortion can give a site a gradient or an asymmetry that the structure's symmetry forbids.", "The remaining notes are on the crystal's structure and ground state.", "r²SCAN puts the magnetic metals Cr, Fe and Co too low in energy beside many of their compounds, so one that has been made can seem unstable, most of all where that element is among its competing phases.", "r²SCAN can give a metal moments that are too large, or that the real one lacks, and can choose the wrong order."], "caution": "Some of these results are doubtful; see the notes after them.", "structure": {"cell": {"a": 4.968, "c": 3.489}, "sites": [["Fe", "1a", 0, 0, 0], ["Co", "1c", 0.5, 0.5, 0], ["Ni", "2f", 0, 0.5, 0], ["Ni", "4k", 0.251, 0.251, 0.5]], "relaxed_in": "r²SCAN", "starting_structure": "a calculated one from the Alexandria database"}, "values": {"sites": null}, "ground_state": {"method": "r²SCAN", "program": "dft", "energy_above_hull_meV_per_atom": 18, "magnetic_order": "ferromagnetic"}, "notes_on_the_results": {"notes": ["The gradients are for atoms at rest. Vzz is the tensor's principal value of largest size, in 10²¹ V/m², and η its asymmetry. C_Q is the size of eQVzz/h, for ⁵⁹Co, which has spin 7/2 and Q = +420 mb (Stone, IAEA, INDC(NDS)-0833, 2021). A site's number counts its element's sites in the structure's order. None is given as a value, since a gradient at Co didn't settle.", "The gradient at Co didn't settle, since its Vzz of about −2.78 changes by 4.22 on a coarser mesh of k-points.", "Vzz at other sites: Fe −0.37, Ni1 +0.35, Ni2 +0.87. Vzz at Fe and Ni1 is unsure, since it changes much with the k-points.", "At another element's site that isn't called unsure, a coarser mesh of k-points may change the gradient by up to a quarter, or by 0.04 × 10²¹ V/m² where it is small."]}, "run_times": {"this_property": ["r²SCAN single point with electric field gradients, 2 runs (8 atoms, spin-polarised): 80 s (2,106 k-points) and 2.6 min (4,608 k-points) on 16 vCPUs (AMD EPYC)."]}}